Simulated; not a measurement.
{"formula": "Ba2MnUO6", "space_group": "Fm-3m", "property": "surface energy and band edges", "of": {"face": "(1 0 0)", "termination": "half a plane of Ba2O2, with MnUO4 at 2.10 Å beneath it as cut"}, "method": {"name": "r²SCAN+U (U = 1.7 eV on Mn and 1 eV on uranium) on a slab, with HSE06 for the band edges that are marked so", "program": "dft", "known_error": "Magnets with a gap are untested, and on ten faces of other crystals ionisation energies were on average 0.8 eV too low in r²SCAN and 0.4 eV off in HSE06, and up to 1.7 and 1.1 too low. No slab in those tests had a U."}, "notes": ["The slab was started in the crystal's magnetic order, and no other was tried at the face.", "The band edges are the crystal's own, and leave out the face's states in the gap.", "The moments are sizes, for each element's outermost atoms, however deep those lie. Each is within a sphere whose radius is about 0.4 of its atom's shortest bond, so a change in that bond at the face changes the value by that alone.", "The cut leaves half of one plane on each side, and a face that ends in a whole plane can have very different values.", "The cut breaks 33.3 Ba–O (3.00 Å) and 5.6 Mn–O (2.16 Å) bonds per nm², for the two new faces together.", "With a U, the d or f electrons at a face may have several states, and no other was sought.", "The slab is bare and stoichiometric. A learned potential (PET-OMat) chose its cut and starting positions, from which r²SCAN+U relaxed it, with its middle held. A reconstruction may have been missed.", "The remaining notes are on the crystal's structure and ground state.", "In our tests on oxides of divalent Mn or Ni, the gap in r²SCAN with a U was mostly too narrow, by up to 1.8 eV.", "r²SCAN+U can choose the wrong magnetic order, or give one to a crystal that really has none."], "caution": "Some of these results are doubtful; see the notes after them.", "structure": {"cell": {"a": 8.484}, "sites": [["Ba", "8c", 0.25, 0.25, 0.25], ["Mn", "4a", 0, 0, 0], ["U", "4b", 0.5, 0.5, 0.5], ["O", "24e", 0.2542, 0, 0]], "relaxed_in": "r²SCAN+U (U = 1.7 eV on Mn and 1 eV on uranium)", "starting_structure": "a calculated one from the Materials Project", "slab": {"atoms": 50, "thickness_A": 21.2, "surface_cell": {"a": 6.0, "b": 6.0, "gamma": 90.0}}}, "values": {"surface_energy_J_per_m2": 0.97, "ionisation_energy_eV": 2.82, "electron_affinity_eV": 1.7, "ionisation_energy_hse06_eV": 3.32, "electron_affinity_hse06_eV": 1.01, "gap_at_face_eV": 0.66, "filled_surface_states_above_valence_top_eV": 0.46, "tensile_surface_stress_averaged_over_directions_N_per_m": 0.8, "outer_atoms_move_out_from_slab_middle_A": {"O": -0.06, "Ba": -0.38}, "moment_within_spheres_of_topmost_atoms_μB": {"Mn": 3.99}, "their_moment_within_spheres_in_the_crystal_μB": {"Mn": 4.16}}, "ground_state": {"method": "r²SCAN+U", "program": "dft", "energy_above_hull_meV_per_atom": 0, "magnetic_order": "ferromagnetic"}, "notes_on_the_results": {"notes": ["The band edges in HSE06 rest on its gap for the crystal, of 2.31 eV. Spin–orbit coupling, which is left out, may narrow this gap, as it does those of UO₃'s forms by 0.4 to 1.0 eV (Wei et al., 2025). Without it, HSE06's gaps for four of those are 0.3 to 1.3 eV wider than the measured ones.", "The values leave out spin–orbit coupling, which takes the crystal's gap from 1.12 to 1.03 eV, and can move both band edges.", "Another cut of this face, which the learned potential puts about as low or lower, wasn't calculated to the end or failed a check."]}, "run_times": {"this_property": ["The learned potential PET-OMat, first guess at the structure, which DFT may not use (10 atoms): 12 s on 4 vCPUs (AMD EPYC).", "The learned potential PET-OMat, screening and relaxations of candidate slabs, 4 runs (at most 96 atoms): from 56 s (1 face) to 3.1 min (8 faces) on 16 vCPUs (AMD EPYC), summing to 7.0 min.", "r²SCAN+U single point, 12 runs (spin-polarised): from 23 s (10 atoms, 117 k-points) to 21 min (90 atoms, 9 k-points, cell with vacuum) on 16 vCPUs (AMD EPYC), summing to 54 min.", "r²SCAN+U single point, 2 runs (spin-polarised, cell with vacuum): 4.1 min (100 atoms, 15 k-points) and 7.1 min (90 atoms, 16 k-points) on 32 vCPUs (AMD EPYC).", "r²SCAN+U single point, 4 runs (spin-polarised): from 32 s (10 atoms, 96 k-points) to 1.8 min (30 atoms, 9 k-points, cell with vacuum) on 4 vCPUs (AMD EPYC), summing to 4.2 min.", "r²SCAN+U relaxation in a fixed cell, 7 runs (spin-polarised, cell with vacuum): from 1.7 min (30 atoms, 9 k-points, 5 steps) to 72 min (90 atoms, 9 k-points, 12 steps) on 16 vCPUs (AMD EPYC), summing to 1.8 h.", "r²SCAN+U relaxation in a fixed cell (100 atoms, 12 k-points, spin-polarised, cell with vacuum, 12 steps): 30 min on 32 vCPUs (AMD EPYC).", "r²SCAN+U single point with band energies, 2 runs (spin-polarised, cell with vacuum): 7.2 min (100 atoms, 15 k-points, bands at 18 k-points) and 12 min (90 atoms, 16 k-points, bands at 15 k-points) on 32 vCPUs (Intel Xeon).", "r²SCAN+U single point with band energies (10 atoms, 4×4×4 k-mesh, bands at 1 k-point, spin-polarised): 10 s on 4 vCPUs (AMD EPYC).", "r²SCAN+U single point with band energies, 2 runs (50 atoms, 25 k-points, spin-polarised, cell with vacuum): 5.1 min (bands at 28 k-points) and 5.3 min (bands at 17 k-points) on 16 vCPUs (AMD EPYC).", "HSE06 single point with band energies (10 atoms, 4×4×4 k-mesh, bands at 1 k-point, spin-polarised): 45 s on 16 vCPUs (AMD EPYC).", "HSE06 single point (60 atoms, 4 k-points, spin-polarised, cell with vacuum): 72 min on 32 vCPUs (AMD EPYC).", "HSE06 single point, 2 runs (30 atoms, 9 k-points, spin-polarised, cell with vacuum): 29 to 30 min each on 16 vCPUs (AMD EPYC).", "Together these used 135 vCPU-hours.", "These runs were for 4 cuts of its faces together."]}}